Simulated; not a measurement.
{"formula": "Rb3U2PuS6", "space_group": "C2/m", "property": "electric field gradients and quadrupole couplings", "method": {"name": "r²SCAN+rVV10", "program": "dft", "known_error": "In our tests on 74 crystals, none a known magnet or with a U, 83 quadrupole couplings lay typically 10% from the measured ones, but small ones can be far off, and in four salts with nearly degenerate d orbitals Fe's Mössbauer splittings were mostly 1.6 to 3 times too large."}, "notes": ["The gradients are for atoms at rest. Vzz is the tensor's principal value of largest size. A coupling is the size of eQVzz/h, for the isotope's tabulated quadrupole moment Q (Stone, IAEA, INDC(NDS)-0833, 2021). A site's number counts its element's sites in the structure's order.", "Spin–orbit coupling is left out, which can move the gradients at and beside U and Pu. In our tests it moved some heavy elements' by next to nothing, and Bi's in Bi₂Se₃ by over half.", "The gradients are those of the magnetic state, whose order, uneven filling of the orbitals or slight distortion can give a site a gradient or an asymmetry that the structure's symmetry forbids. Where it makes a site's atoms differ, the largest is given. An NQR line leaves out the hyperfine field of that order, which would split it.", "The remaining notes are on the crystal's structure and ground state.", "A partly filled 5f shell has several states in r²SCAN, and a calculation can end in one that is up to 0.1 eV per atom above the lowest, with another gap and another ranking of the magnetic orders.", "The ground state's moments on uranium and plutonium are the spins alone, without the orbital moments that spin–orbit coupling brings. The real moments on uranium and plutonium, and their order, may be quite different, or they may vanish.", "r²SCAN puts the filled 5f levels of uranium and plutonium too high and the empty ones too low, which can close a gap, and then makes its magnetic order unreliable.", "r²SCAN+rVV10 can give a metal moments that are too large, or that the real one lacks, and can choose the wrong order."], "caution": "Some of these results are doubtful; see the notes after them.", "structure": {"cell": {"a": 7.154, "b": 12.448, "c": 8.011, "beta": 107.3}, "sites": [["Rb", "2a", 0, 0, 0], ["Rb", "4g", 0, 0.3347, 0], ["U", "4h", 0, 0.1668, 0.5], ["Pu", "2d", 0, 0.5, 0.5], ["S", "4i", 0.2313, 0, 0.6981], ["S", "8j", 0.2339, 0.3324, 0.6983]], "relaxed_in": "r²SCAN+rVV10", "starting_structure": "a calculated one from the Alexandria database"}, "values": {"sites": {"Rb1": {"Vzz_1e21_V_per_m2": -5.86, "asymmetry": 0.0, "Vzz_axis": "at 44° to its shortest bond (to S)", "isotope": "87Rb", "quadrupole_coupling_size_MHz": 18.9, "highest_NQR_line_MHz": 9.45}, "Rb2": {"Vzz_1e21_V_per_m2": -5.91, "asymmetry": 0.02, "Vzz_axis": "at 46° to its shortest bond (to S)", "isotope": "87Rb", "quadrupole_coupling_size_MHz": 19.1, "highest_NQR_line_MHz": 9.54}, "U": {"Vzz_1e21_V_per_m2": null}, "Pu": {"Vzz_1e21_V_per_m2": null}, "S1": {"Vzz_1e21_V_per_m2": 0.35, "asymmetry": 0.3, "isotope": "33S", "quadrupole_coupling_size_MHz": 0.583, "highest_NQR_line_MHz": 0.296}, "S2": {"Vzz_1e21_V_per_m2": 0.34, "asymmetry": 0.14, "isotope": "33S", "quadrupole_coupling_size_MHz": 0.567, "highest_NQR_line_MHz": 0.284}}}, "ground_state": {"method": "r²SCAN+rVV10", "program": "dft", "energy_above_hull_meV_per_atom": 0, "magnetic_order": "ferromagnetic", "kind_of_order_is_decided_in_this_method": false}, "notes_on_the_results": {"notes": ["In 10²¹ V/m², Vzz comes out as +10.5 (asymmetry 0.03) at U and +16.8 (asymmetry 0.56) at Pu. That isn't given as a value, since the f shell may be partly filled, and this calculation can't be relied on for which of its orbitals are filled.", "At S1 and S2, a coarser mesh of k-points may change the gradient by up to a quarter, or by 0.04 × 10²¹ V/m² where it is small.", "The remaining notes are on the crystal's structure and ground state.", "The magnetic order is undecided, since the lowest states are too close to rank with confidence.", "The gap depends on the order: in r²SCAN+rVV10 and on the same k-points, another state, with opposed spins and no net moment, has a gap of 0.29 eV."]}, "run_times": {"this_property": ["r²SCAN+rVV10 single point with electric field gradients, 2 runs (12 atoms, spin-polarised): 16 min (294 k-points) and 28 min (525 k-points) on 16 vCPUs (Intel Xeon)."]}}